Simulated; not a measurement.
{"formula": "Sr2Bi2O7", "space_group": "Imma", "property": "vacancy", "of": {"defect": "Sr vacancy", "charge": 0}, "method": {"name": "r²SCAN supercell, relaxed in a fixed cell", "program": "dft", "known_error": "In 25 pure metals the vacancy's energy was 0.3 eV from the measured one on average and up to 1.1 eV off, and five vacancies other than O's in compounds with a gap were 0.2 to 1.1 eV too low; no alloy or metallic compound was checked, and of magnetic compounds only two oxides, whose O vacancies were 0.3 and 0.9 eV too high."}, "notes": ["Only the neutral defect was calculated, though in a crystal with a gap a charged one may cost less.", "An element's sites are numbered in the order in which the structure lists them.", "The values leave out spin–orbit coupling."], "values": {"formation_energy_with_its_atom_put_in_its_element_eV": null, "element_as": null, "change_of_net_moment_muB": null}, "structure": {"cell": {"a": 7.814, "b": 10.811, "c": 7.892}, "sites": [["Sr", "4a", 0, 0, 0], ["Sr", "4c", 0.25, 0.25, 0.25], ["Bi", "4b", 0, 0, 0.5], ["Bi", "4d", 0.25, 0.25, 0.75], ["O", "4e", 0, 0.25, 0.8526], ["O", "8h", 0, 0.0949, 0.2747], ["O", "16j", 0.2115, 0.1185, 0.5599]], "relaxed_in": "r²SCAN", "starting_structure": "a guess, made by putting other elements into another crystal's structure, and relaxing or resizing it with learned potentials"}, "ground_state": {"method": "r²SCAN", "program": "dft", "energy_above_hull_meV_per_atom": 0, "magnetic_order": "none"}, "notes_on_the_results": {"notes": ["Its energy isn't settled. One Sr lies 7.7 Å away, about as far as the supercell reaches, yet its bond to one O, which is 5.6 Å from the defect, goes from 2.84 to 3.18 Å. So the distortion may be that of the defect and its copies together, and a lone one's may differ. In a supercell of 88 atoms that repeats every 11.1 Å, the calculation gave 9.90 eV for the vacancy on Sr2, against fcc Sr (space group Fm-3m, ferromagnetic in r²SCAN, unlike the real metal; the moments lower that metal by about 8 meV per Sr atom). That is after 0.19 eV was taken off, by an estimate, for electrons or holes that crowd the bands. The cell's net moment changed by 1.01 μB. A lone vacancy's energy in this crystal may be very different, so nothing here counts as a value. A learned potential (PET-OMat) gave DFT its first guess. Eight further starting structures for DFT had a new bond between two of the vacancy's anions. Those gave no clearly lower form.", "The remaining notes are on the crystal's structure and ground state.", "At its size, the gap in r²SCAN is typically 20 to 40% too narrow, by our tests, and can be under half the real one."]}, "run_times": {"this_property": ["The learned potential PET-OMat, relaxations of a supercell with a vacancy (87 atoms, 2 defect positions): 1.9 min on 16 vCPUs (AMD EPYC).", "r²SCAN relaxation in a fixed cell, 19 runs (2×2×2 k-mesh): from 24 s (87 atoms, 5 steps) to 2.3 min (87 atoms, spin-polarised, 8 steps) on 16 vCPUs (AMD EPYC), summing to 23 min.", "r²SCAN single point, 29 runs (87 atoms, spin-polarised): from 33 s (2×2×2 k-mesh) to 2.7 min (32 k-points) on 16 vCPUs (AMD EPYC), summing to 26 min.", "r²SCAN single point, 2 runs (22 atoms): 12 s (32 k-points) and 25 s (128 k-points) on 4 vCPUs (AMD EPYC).", "Together these used 14 vCPU-hours.", "Its runs, timed or not, include those on the perfect crystal, but not any shared ones behind its element's energy."]}}